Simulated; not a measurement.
{"material": "amorphous C₇₁B₂₉ at 2.765 g/cm³", "family": "covalent amorphous films", "design": {"base": "C", "second": "B", "second_percent": 29, "third": null, "third_percent": 0, "fourth": null, "fourth_percent": 0, "packing": 88}, "nominal_atomic_percent": {"B": 29.0, "C": 71.0}, "method": "One cell of this glass, which learned potentials quenched from the melt and DFT then relaxed. One cell's values scatter about the glass's. Springs hindered gas molecules from forming while it was hot, and where there is Si they also hinder any O from bonding to C or H. The density is an input. So fast a quench leaves far more dangling bonds than a real film has, and the composition may really crystallise or unmix. VASP then calculated the cells in r²SCAN+rVV10 at one k-point, without spin. A cell counts as relaxed if no force is over 0.15 eV/Å. A learned potential proposes how the ions follow a strain or a field, and directions in which it slides are pinned. That can leave one cell's modulus a fifth too high. The moduli are Voigt's averages, an upper bound. Neighbours are counted within 0.4 Å of the sum of their covalent radii but not across four-membered rings, and their means are over the atoms other than hydrogen. The mean bond length averages each kind of bond's median, and leaves out bonds to hydrogen. The formation energy is from the elements' crystals and molecules, whose runs had their own cutoff and k-meshes, with no correction. The electrons' responses are plain r²SCAN's. The spectrum is of independent electrons on a finer mesh, with the empty bands raised by HSE06's shift. The index is at 633 nm, from ε∞ in a finite field, with that spectrum's dispersion. A defect's absorption can pull a cell's index below √ε∞.", "check_against_measurements": {"summary": "Against measurements on deposited films, at their measured densities, this method's mean error, and its root-mean-square error in a change, were: Young's modulus 15% high and 31% (9 cases, and 4 with no value); index 31% high and 76% (10 cases, and 7 with no value); dielectric constant κ 4% low and 23% (13 cases, and 1 with no value). Over amorphous materials of all sorts, they were 1% high and 2% for 50 bond lengths, and 1% high and 13% for 53 coordination numbers. The index did no better than predicting no change. No formation energy or thermal conductivity was compared.", "properties": {"Young's modulus": {"bar": "missed, with an error in a change of 31%, against a bar of 22% and 143% for predicting no change", "least_change_taken_as_resolved": "37%"}, "dielectric constant κ": {"bar": "missed, with an error in a change of 23%, against a bar of 15% and 40% for predicting no change", "least_change_taken_as_resolved": "27%"}, "mean bond length": {"bar": "missed, with an error in a change of 2.7% among films, against a bar of 2% and 22% for predicting no change", "least_change_taken_as_resolved": "4%"}, "mean coordination number": {"bar": "missed, with an error in a change of 13% (15% among films), against a bar of 10% and 69% for predicting no change", "least_change_taken_as_resolved": "17%"}}, "failed": {"refractive index": "an error in a change of 76%, against a bar of 3.5% and 18% for predicting no change"}}, "atoms_in_the_cell": {"B": 30, "C": 73}, "density_g_per_cm3": 2.765, "youngs_modulus_gpa": 457.719, "mean_coordination": 3.864, "mean_bond_length_angstrom": 1.576, "formation_energy_ev_per_atom": 0.503, "pressure_gpa": 11.031, "bulk_modulus_gpa": 285.733, "shear_modulus_gpa": 185.61, "hse06_gap_between_levels_at_gamma_ev": 0.364, "failures": ["It gave no response to a field. Its gap in r²SCAN is under 0.25 eV, which is too narrow for a finite field."], "structure_from_the_learned_potential": {"cubic_cell_side_angstrom": 8.968, "positions_angstrom": {"B": [[5.72, 4.759, 0.337], [6.391, 0.031, 1.465], [1.81, 7.883, 6.035], [3.972, 0.354, 7.198], [1.793, 7.085, 0.834], [8.253, 6.016, 3.939], [0.571, 8.713, 2.075], [6.83, 5.287, 5.339], [1.658, 2.105, 5.941], [0.179, 2.104, 6.823], [5.35, 5.271, 3.158], [7.623, 0.632, 8.221], [1.736, 2.218, 7.849], [8.417, 3.793, 6.661], [2.038, 4.392, 7.41], [3.271, 7.77, 8.86], [7.878, 0.292, 5.744], [2.181, 3.772, 5.762], [1.854, 1.227, 2.071], [8.669, 2.169, 0.823], [3.835, 4.766, 8.895], [6.066, 4.752, 7.386], [5.378, 3.359, 3.259], [0.741, 8.751, 7.617], [0.252, 6.199, 6.36], [0.528, 3.339, 5.444], [6.79, 7.574, 5.277], [2.536, 8.366, 2.085], [3.228, 0.251, 5.021], [8.394, 3.173, 4.019]], "C": [[1.566, 3.641, 8.743], [4.902, 2.532, 8.107], [8.782, 0.002, 4.496], [8.213, 4.715, 0.84], [7.245, 2.308, 4.517], [6.352, 8.934, 5.9], [3.358, 0.703, 1.882], [1.214, 8.568, 4.674], [4.779, 7.258, 0.29], [6.44, 2.838, 5.578], [2.255, 4.436, 1.925], [6.495, 4.397, 2.664], [3.035, 5.602, 7.642], [1.095, 7.232, 7.269], [0.141, 3.618, 0.183], [5.201, 7.978, 1.494], [8.408, 2.96, 8.014], [7.078, 2.534, 0.969], [6.597, 6.024, 8.189], [0.813, 4.675, 6.349], [2.736, 5.661, 2.519], [5.471, 1.913, 2.743], [1.709, 6.506, 3.014], [5.558, 0.834, 4.921], [3.935, 5.991, 6.587], [5.254, 7.08, 4.91], [8.604, 0.609, 7.006], [3.086, 0.321, 8.546], [2.214, 6.744, 8.258], [4.218, 5.176, 5.469], [5.406, 5.625, 4.687], [2.629, 4.071, 0.659], [0.269, 6.288, 2.655], [4.258, 1.977, 6.848], [1.856, 1.923, 3.499], [2.849, 2.682, 6.807], [7.14, 0.297, 2.845], [3.274, 2.337, 3.499], [6.474, 1.285, 3.766], [1.617, 0.747, 8.541], [4.609, 5.82, 0.799], [4.886, 1.792, 0.354], [6.84, 4.031, 1.214], [3.948, 3.445, 3.926], [8.857, 4.891, 2.25], [5.302, 2.054, 5.766], [6.019, 7.513, 8.273], [4.206, 5.945, 2.272], [4.706, 7.31, 2.571], [3.802, 0.992, 0.585], [3.379, 4.249, 4.931], [5.94, 1.7, 1.363], [5.422, 8.317, 7.073], [8.445, 0.055, 3.156], [7.839, 4.566, 3.379], [0.866, 1.05, 0.945], [1.018, 3.981, 2.503], [0.266, 7.315, 1.412], [8.094, 7.254, 0.521], [1.916, 1.048, 4.785], [7.879, 6.472, 5.407], [4.149, 1.254, 2.998], [7.746, 5.984, 0.075], [1.826, 7.936, 3.363], [3.285, 8.264, 6.133], [7.152, 8.322, 0.094], [6.928, 4.067, 6.242], [4.49, 7.349, 6.252], [4.439, 0.256, 4.104], [5.066, 3.91, 8.147], [0.814, 2.966, 3.403], [4.802, 7.863, 3.837], [7.388, 2.118, 8.558]]}}, "structure_relaxed_by_dft": {"cubic_cell_side_angstrom": 8.968, "positions_angstrom": {"B": [[5.707, 4.683, 0.4], [6.399, 0.044, 1.485], [1.771, 7.886, 6.031], [3.967, 0.36, 7.192], [1.801, 7.126, 0.822], [8.241, 6.004, 3.965], [0.502, 8.762, 1.974], [6.842, 5.3, 5.347], [1.622, 2.104, 5.921], [0.162, 2.122, 6.857], [5.362, 5.297, 3.159], [7.626, 0.625, 8.227], [1.739, 2.228, 7.855], [8.436, 3.831, 6.682], [2.05, 4.404, 7.404], [3.288, 7.775, 8.848], [7.858, 0.275, 5.756], [2.161, 3.76, 5.735], [1.873, 1.199, 2.048], [8.706, 2.19, 0.84], [3.827, 4.789, 8.842], [6.096, 4.728, 7.414], [5.344, 3.401, 3.241], [0.758, 8.767, 7.597], [0.28, 6.213, 6.351], [0.495, 3.335, 5.46], [6.775, 7.566, 5.334], [2.543, 8.319, 2.108], [3.226, 0.231, 4.999], [8.454, 3.179, 4.072]], "C": [[1.562, 3.624, 8.732], [4.88, 2.501, 8.121], [8.78, 0.012, 4.469], [8.181, 4.713, 0.847], [7.252, 2.345, 4.523], [6.339, 8.923, 5.901], [3.371, 0.674, 1.886], [1.201, 8.527, 4.665], [4.813, 7.251, 0.28], [6.444, 2.859, 5.596], [2.266, 4.438, 1.899], [6.511, 4.42, 2.688], [3.002, 5.63, 7.631], [1.078, 7.246, 7.296], [0.125, 3.65, 0.174], [5.228, 7.963, 1.493], [8.442, 2.874, 8.064], [7.1, 2.529, 0.999], [6.614, 6.062, 8.163], [0.792, 4.714, 6.383], [2.736, 5.661, 2.5], [5.474, 1.948, 2.753], [1.721, 6.458, 3.097], [5.565, 0.842, 4.932], [3.886, 6.014, 6.573], [5.223, 7.088, 4.916], [8.583, 0.604, 7.0], [3.096, 0.307, 8.531], [2.203, 6.761, 8.274], [4.215, 5.177, 5.476], [5.416, 5.626, 4.698], [2.642, 4.057, 0.633], [0.262, 6.29, 2.661], [4.234, 1.98, 6.847], [1.851, 1.907, 3.473], [2.838, 2.684, 6.784], [7.148, 0.331, 2.869], [3.262, 2.335, 3.489], [6.475, 1.313, 3.787], [1.629, 0.754, 8.513], [4.633, 5.794, 0.784], [4.908, 1.75, 0.339], [6.839, 4.019, 1.247], [3.923, 3.462, 3.895], [8.859, 4.89, 2.244], [5.3, 2.076, 5.775], [6.024, 7.523, 8.259], [4.217, 5.937, 2.268], [4.747, 7.303, 2.573], [3.815, 0.955, 0.585], [3.363, 4.266, 4.915], [5.968, 1.676, 1.38], [5.404, 8.329, 7.07], [8.478, 0.133, 3.121], [7.854, 4.555, 3.401], [0.871, 1.054, 0.918], [1.021, 3.972, 2.457], [0.262, 7.325, 1.421], [8.089, 7.249, 0.52], [1.893, 1.028, 4.775], [7.877, 6.509, 5.421], [4.156, 1.253, 3.006], [7.711, 5.97, 0.084], [1.899, 7.871, 3.416], [3.253, 8.255, 6.107], [7.157, 8.314, 0.094], [6.951, 4.081, 6.277], [4.463, 7.355, 6.243], [4.443, 0.269, 4.102], [5.089, 3.91, 8.158], [0.805, 2.932, 3.302], [4.798, 7.862, 3.831], [7.402, 2.091, 8.604]]}}, "run_times": ["melt and quenches on learned NEPs in LAMMPS, and an anneal on PET-MAD-S 1.6, 6 runs (97 to 103 atoms): 7,009 to 7,510 s each on 4 vCPUs (AMD EPYC).", "r²SCAN+rVV10 relaxation in VASP, 5 runs (97 to 103 atoms): 400 to 1,859 s each on 16 vCPUs (AMD EPYC, Intel Xeon).", "r²SCAN response to a field in VASP, 2 runs (97 to 103 atoms): 581 to 610 s each on 16 vCPUs (Intel Xeon).", "r²SCAN+rVV10 force constants in VASP, with no result: 441 s on 16 vCPUs (AMD EPYC).", "r²SCAN+rVV10 elastic constants in VASP, 5 runs (97 to 103 atoms): 562 to 1,704 s each on 16 vCPUs (AMD EPYC, Intel Xeon).", "HSE06 levels in VASP, 4 runs (97 to 103 atoms): 67 to 131 s each on 16 vCPUs (AMD EPYC).", "r²SCAN optical spectrum in VASP, 4 runs (97 to 103 atoms): 293 to 352 s each on 16 vCPUs (AMD EPYC).", "r²SCAN+rVV10 force constants in VASP (103 atoms): 638 s on 16 vCPUs (AMD EPYC).", "r²SCAN response to a field in VASP, with no result, 2 runs: 68 to 5,985 s each on 16 vCPUs (AMD EPYC)."]}